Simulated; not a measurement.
{"formula": "RbSm3F10", "space_group": "Fm-3m", "property": "electronic permittivity and Born charges", "method": {"name": "HSE06 perturbation theory, with the ions held, on the structure from r²SCAN", "program": "our DFT code", "known_error": "In our tests of HSE06 on 19 crystals without moments, the electronic permittivity was typically 2% from the measured one, and at worst 35% too low, but no tested crystal had 4f in the core."}, "notes": ["The indices and the reflectance, at normal incidence, hold well below the gap and above the vibrations, and the polarisability is by Clausius and Mossotti's relation.", "Tensors have x along a and y in the plane of a and b, and a Born tensor is that of the atom at its site's listed position, with a row for each direction of the field. An element's sites are numbered in the structure's order.", "The structure's stability wasn't tested in HSE06.", "The remaining notes are on the crystal's structure and ground state.", "Sm is calculated as trivalent, with its 4f electrons held in the core, so their moment and levels are left out. Its PAW file is pslibrary's, regenerated with an added f projector that was set by agreement with VASP.", "Sm's empty 4f level may really lie below the conduction band, and narrow the gap.", "The gap in r²SCAN is usually too narrow, unless a real 4f level lies inside it."], "structure": {"cell": {"a": 11.871}, "sites": [["Rb", "8c", 0.25, 0.25, 0.25], ["Sm", "24e", 0.2604, 0, 0], ["F", "32f", 0.3892, 0.3892, 0.3892], ["F", "48h", 0, 0.1659, 0.1659]], "relaxed_in": "r²SCAN", "starting_structure": "a measured one from the Crystallography Open Database"}, "values": {"electronic_permittivity": 2.31, "refractive_index": 1.52, "principal_refractive_indices": [1.521, 1.521, 1.521], "birefringence": 0.0, "reflectance_below_the_gap": 0.043, "electronic_polarisability_Å3_per_formula_unit": 15.2, "electronic_permittivity_tensor": [[2.31, 0, 0], [0, 2.31, 0], [0, 0, 2.31]], "born_charges_e": [{"site": "Rb", "mean": 1.26}, {"site": "Sm", "mean": 3.8, "tensor": [[3.87, 0, 0], [0, 3.76, 0], [0, 0, 3.76]]}, {"site": "F1", "mean": -1.29, "tensor": [[-1.29, 0.18, 0.18], [0.18, -1.29, 0.18], [0.18, 0.18, -1.29]]}, {"site": "F2", "mean": -1.25, "tensor": [[-0.8, 0, 0], [0, -1.48, 0.66], [0, 0.66, -1.48]]}]}, "ground_state": {"method": "r²SCAN", "program": "our DFT code", "energy_above_hull_meV_per_atom": 0, "magnetic_order_without_4f_moments": "none"}, "run_times": {"this_property": ["Our DFT code, HSE06 single point (28 atoms, 2×2×2 k-mesh): 39 s on 16 vCPUs (AMD EPYC).", "Our DFT code, HSE06 DFPT permittivity and Born charges with their ground state (28 atoms, 2×2×2 k-mesh): 1.8 min on 16 vCPUs (AMD EPYC).", "Together these used 40 vCPU-minutes."]}}